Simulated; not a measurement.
{"formula": "ScHfSnC", "space_group": "P6_3mc", "property": "Mössbauer parameters", "of": {"nucleus": "119Sn"}, "method": {"name": "r²SCAN", "program": "our DFT code", "known_error": "In our tests its isomer shifts missed 27 measured ones by 0.12 mm/s on average, and its splittings were typically a quarter off, and too large for tin(II)."}, "notes": ["The parameters are for atoms at rest. Velocities are for the γ ray of 23.87 keV. The splitting has the sign of eQVzz, for the excited level's tabulated quadrupole moment Q of −132 mb (Stone, IAEA, INDC(NDS)-0833, 2021).", "The isomer shift is against CaSnO₃ or SnO₂, from the density at the nucleus by a straight line that is fitted to the measured shifts of 27 sites. How well it ranks similar crystals hasn't been tested.", "Spin–orbit coupling is left out, which can move the gradients at and beside Hf and Sn. In our tests it moved some heavy elements' by next to nothing, and Bi's in Bi₂Se₃ by over half."], "values": {"sites": {"Sn": {"isomer_shift_mm_per_s": 2.12, "quadrupole_splitting_mm_per_s": 2.76, "Vzz_1e21_V_per_m2": -33.3, "asymmetry": 0, "Vzz_axis": "along c"}}}, "structure": {"cell": {"a": 3.352, "c": 14.567}, "sites": [["Sc", "2b", "1/3", "2/3", 0], ["Hf", "2b", "1/3", "2/3", 0.3332], ["Sn", "2b", "1/3", "2/3", 0.6683], ["C", "2a", 0, 0, 0.4133]], "relaxed_in": "r²SCAN", "starting_structure": "a calculated one from the Open Quantum Materials Database"}, "ground_state": {"method": "r²SCAN", "program": "our DFT code", "energy_above_hull_meV_per_atom": 46, "magnetic_order": "none"}, "repeats": [{"of": "a Mössbauer calculation", "report": ["Mössbauer parameters of ¹¹⁹Sn, by VASP in r²SCAN, for the crystal at rest and without moments. Every atom is held where it was in our DFT code's calculation of the quadrupole splitting.", "Sn: quadrupole splitting +2.73 mm/s, from Vzz = −32.9 along c and η = 0.", "Vzz is in 10²¹ V/m², and the splitting is for Q = −132 mb.", "Spin–orbit coupling is left out, which can move the gradients at and beside Hf and Sn.", "By ABINIT in r²SCAN, with every atom held where it was in our DFT code's calculation, the isomer shift of ¹¹⁹Sn is +2.13 mm/s at Sn. ABINIT freezes the core electrons, so it has a straight-line calibration of its own, which misses 27 measured sites by 0.12 mm/s on average.", "ABINIT's shift is for our DFT code's structure, and comes from a line of its own, fitted to nearly the same measured crystals. The number of sites follows from the structure, which the repeat holds, so it isn't checked."]}], "notes_on_the_results": {"notes": ["By Löwdin's projections, Sn's valence shell holds 1.47 s and 2.91 p electrons, of which the p orbital along the axis of Vzz holds 1.27 electrons, and the two across it 0.82 each on average. These counts move charge from anions to cations, so they compare only between sites with like neighbours, and to about 0.03 electron. In our tests such counts followed large changes of a gradient, but not always those of about 10%. In a few test crystals an s electron was worth about +3.6 mm/s of shift, and a p electron −0.4."]}, "run_times": {"this_property": ["Our DFT code, r²SCAN single point with electric field gradients (8 atoms, 3,456 k-points): 23 s on 16 vCPUs (AMD EPYC).", "Our DFT code, r²SCAN single point with electric field gradients (8 atoms, 1,805 k-points): 32 s on 4 vCPUs (AMD EPYC).", "Our DFT code, r²SCAN single point (8 atoms, 900 k-points): 30 s on 4 vCPUs (AMD EPYC).", "Together these used 10 vCPU-minutes."]}}